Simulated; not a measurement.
{"formula": "CaY5Mg4", "space_group": "P4/mmm", "property": "magnetic ground state among collinear orders", "method": {"name": "r²SCAN", "program": "dft", "known_error": "On metals with no moment on V to Ni or in an f shell in our tests, it told rightly whether a magnet has a net moment or is an antiferromagnet in 4 of 7, gave moments to 7 of 18 that have no magnetic order, and made weak magnets' moments several times too large. Its competing phases and elements may have used any of our builds. Put on one zero, their energies agreed within 0.13 meV per atom in nine of ten, but about one magnetic run in fifty ended in another state."}, "notes": ["The moments are spins alone, and a site's is that within a sphere whose radius is about 0.4 of its atom's shortest bond.", "A label such as Y1 counts that element's sites, in the structure's order.", "The polarisation is averaged over about 0.1 eV."], "caution": "Some of these results are doubtful; see the notes after them.", "structure": {"cell": {"a": 3.802, "c": 20.564}, "sites": [["Ca", "1a", 0, 0, 0], ["Y", "1d", 0.5, 0.5, 0.5], ["Y", "2h", 0.5, 0.5, 0.1311], ["Y", "2h", 0.5, 0.5, 0.3135], ["Mg", "2g", 0, 0, 0.2218], ["Mg", "2g", 0, 0, 0.4064]], "relaxed_in": "r²SCAN", "starting_structure": "a calculated one from the Alexandria database"}, "values": {"magnetic_order": "ferrimagnetic", "kind_of_order_is_decided_in_this_method": false, "net_moment_μB_per_formula_unit": 0.13, "magnetisation_T": 0.005, "site_moments_μB": {"Ca": 0.04, "Y1": -0.04, "Y2": [0.27, -0.05], "Y3": [0.06, -0.19]}, "spin_polarisation_at_fermi_level_percent": 1, "list_of_orders": [{"order": "the ground state's order (spins opposed in all of the Y2–Y3 pairs at 5.34 Å)", "energy_meV_per_magnetic_atom": -10.0}, {"order": "spins opposed in all of the Y2–Y3 pairs at 5.34 Å and none of the Y3–Y3 pairs at 7.67 Å", "energy_meV_per_magnetic_atom": -7.2}, {"order": "spins opposed in all of the Y2–Y3 pairs at 5.34 Å, none of the Y2–Y2 pairs at 5.39 Å and none of the Y3–Y3 pairs at 7.67 Å", "energy_meV_per_magnetic_atom": -6.8}, {"order": "spins opposed in all of the Y2–Y3 pairs at 3.75 Å, all at 5.34 Å, all of the Y2–Y2 pairs at 5.39 Å and all of the Y3–Y3 pairs at 7.67 Å", "energy_meV_per_magnetic_atom": -2.3}, {"order": "parallel spins on Y3 with Y1 and Y2 opposed", "energy_meV_per_magnetic_atom": 0}]}, "ground_state": {"method": "r²SCAN", "program": "dft", "energy_above_hull_meV_per_atom": 30}, "notes_on_the_results": {"notes": ["Another order lies about as low in the rougher runs, and the net moment is small, so the kind of order isn't decided.", "By their coarse meshes of k-points, the list's energies can be several meV off.", "Spins are parallel out to 3.80 Å, and opposed in all of the Y2–Y3 pairs at 5.34 Å and in all at 6.56 Å. DFT often gives a metal weak moments that the real one lacks, so this one's may not be real.", "This is the lowest state found from 13 collinear starts. The list's distances and energies, per magnetic atom, are from rougher runs with fewer k-points, on the structure relaxed from parallel spins. With the full k-points, and relaxed only where that promised a gain, this state lies 8.4 meV per magnetic atom below the state whose large Y spins are parallel. Relaxing this order promised next to no gain, so its structure is the one to which the parallel start relaxed. The list leaves out further states, from −5.7 up. The atoms that count as magnetic here are 2/5 of the Y."]}}